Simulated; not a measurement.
{"formula": "Sr3SiO5", "space_group": "P4/ncc", "property": "Seebeck coefficient against doping and temperature", "of": {"carriers": "electrons"}, "method": {"name": "Boltzmann equation at a constant relaxation time, on HSE06's bands with spin–orbit coupling, as our own script fitted them to its levels and r²SCAN's", "program": "The DFT code and BoltzTraP2 26.3.1", "known_error": "In our only tests with gaps over 1 eV in r²SCAN, on three oxides and TiCoSb, whose gaps reach 2.2 eV, it fell short of all 14 measured coefficients, typically by a third. Our checks add no k-points between the lines that a note describes, so a value can occasionally be off by several times what they show, above all where many bands cross near an edge, as in a supercell."}, "notes": ["Each mass is that of one parabolic band with as many electrons and the same conductivity or Seebeck coefficient.", "The values without an axis are for grains of all orientations side by side.", "While one sign of carrier conducts, the coefficient depends on how the relaxation time changes with energy, and not on its length. The second set of values has scattering in proportion to the density of states, which in doped crystals missed measurements by more, nearly always falling short, and sometimes had the wrong sign.", "The highest power factor is sought among the dopings of 10¹⁷ to 10²¹ per cm³ that give the coefficient the carriers' own sign, and leave the Fermi level within 0.5 eV of the gap.", "Doping only moves the Fermi level in the static crystal's bands, which is crude at 10²¹ per cm³. Phonon drag and polarons are left out, and whether the crystal can be so doped or so heated isn't calculated.", "The remaining notes are on the crystal's structure and ground state.", "The gap in r²SCAN is typically 20 to 30% too narrow, by our tests."], "caution": "Some of these results are doubtful; see the notes after them.", "structure": {"origin_choice": 2, "cell": {"a": 6.954, "c": 10.789}, "sites": [["Sr", "4c", 0.25, 0.25, 0.0088], ["Sr", "8f", 0.0615, 0.9385, 0.25], ["Si", "4b", 0.75, 0.25, 0], ["O", "4c", 0.25, 0.25, 0.2797], ["O", "16g", 0.0911, 0.6519, 0.4079]], "relaxed_in": "r²SCAN", "starting_structure": "a measured one from the Crystallography Open Database"}, "values": {"net_doping_per_cm3": [1e+18, 1e+19, 1e+20, 1e+21], "seebeck_coefficient_microvolt_per_K": {"300 K": [-377, -189, -59, null], "600 K": [-468, -274, -111, null], "900 K": [-525, -329, -152, null]}, "seebeck_coefficient_with_scattering_by_density_of_states_microvolt_per_K": {"300 K": [-334, -150, -37, null], "600 K": [-421, -228, -79, null], "900 K": [-474, -279, -108, null]}, "seebeck_coefficient_by_axis_microvolt_per_K": {"a": {"300 K": [-377, -189, -59, null], "600 K": [-468, -274, -111, null], "900 K": [-524, -328, -149, null]}, "c": {"300 K": [-377, -188, -58, null], "600 K": [-468, -274, -111, null], "900 K": [-527, -332, -157, null]}}, "conductivity_over_relaxation_time_1e18_per_ohm_m_s": {"300 K": [0.068, 0.68, 6.3, null], "600 K": [0.067, 0.66, 6.4, null], "900 K": [0.065, 0.65, 6.3, null]}, "conductivity_over_relaxation_time_by_axis_1e18_per_ohm_m_s": {"a": {"300 K": [0.068, 0.68, 6.3, null], "600 K": [0.066, 0.66, 6.4, null], "900 K": [0.065, 0.65, 6.3, null]}, "c": {"300 K": [0.069, 0.68, 6.3, null], "600 K": [0.067, 0.66, 6.4, null], "900 K": [0.065, 0.65, 6.4, null]}}, "fermi_level_above_the_conduction_band_bottom_eV": {"300 K": [-0.05, 0.02, 0.18, null], "600 K": [-0.15, -0.02, 0.17, null], "900 K": [-0.28, -0.09, 0.15, null]}, "conductivity_mass_in_electron_masses": {"300 K": [0.41, 0.41, 0.45, null], "600 K": [0.42, 0.43, 0.44, null], "900 K": [0.43, 0.44, 0.45, null]}, "seebeck_mass_in_electron_masses": {"300 K": [0.4, 0.4, 0.43, null], "600 K": [0.41, 0.41, 0.44, null], "900 K": [0.43, 0.43, 0.45, null]}, "highest_power_factor_over_relaxation_time_1e10_W_per_m_K2_s": {"300 K": 2.6, "600 K": 7.9, "900 K": 15}, "doping_at_that_power_factor_per_cm3": {"300 K": 2e+19, "600 K": 1e+20, "900 K": 2e+20}, "seebeck_coefficient_at_that_power_factor_microvolt_per_K": {"300 K": -134, "600 K": -101, "900 K": -125}, "gap_of_these_bands_eV": 5.56}, "ground_state": {"method": "r²SCAN", "program": "dft", "energy_above_hull_meV_per_atom": 6, "magnetic_order": "none"}, "notes_on_the_results": {"notes": ["The bands are r²SCAN's, corrected by a fit to HSE06's own levels at 46 k-points. Near the edges the fit misses a point that is left out of it by about 8 meV, on average.", "The bands have a gap of 5.56 eV, against a gap of 4.65 eV in r²SCAN with spin–orbit coupling.", "Within 0.3 eV of their bottom, the conduction bands have minima at Γ (one valley).", "The sums count the calculated bands' states within 1.2 eV of the band edges, with BoltzTraP2's limit on the Fermi function's argument (fd._FD_XMAX) set to 60. For the second set, our script finds the mean squared velocity at each energy in bins of 0.005 meV, on up to eight randomly shifted k-meshes.", "BoltzTraP2 interpolated the bands from 531 k-points that symmetry leaves distinct, and misses further points near the edges by about 2 meV. The crystal's lattice planes lie up to 10.8 Å apart, so each k-point near a band edge was put on a line of 16 across the zone, at right angles to those planes. As a check, the sums were repeated with lines of half as many, and with a Fourier series that is smoother from one line to the next, each time with other random shifts. That changes the given tables of Seebeck coefficients and conductivities by 3% or less, with a coefficient's size taken as at least 86 μV/K and at most 500.", "A null Seebeck coefficient at one doping is where the Fermi level would lie over 0.5 eV beyond the gap, which wasn't calculated.", "The remaining notes are on the crystal's structure and ground state.", "Learned potentials relaxed some other structures of this formula and put them higher, and DFT didn't calculate them, so one may still be lower."]}, "run_times": {"this_property": ["r²SCAN+SOC single point with band energies, 14 runs (36 atoms, 36 k-points): from 26 s (bands at 4 k-points) to 5.3 min (bands at 53 k-points) on 16 vCPUs, summing to 29 min.", "Gaussian-process model of a hybrid's correction to the bands, 4 runs: 1 to 2 s each on 4 vCPUs (Intel Xeon), summing to 7 s.", "HSE06+SOC single point with band energies, 7 runs (36 atoms, 8 k-points, bands at 6 k-points, light settings): 2.2 to 3.0 min each on 32 vCPUs (AMD EPYC), summing to 18 min.", "BoltzTraP2, band interpolation and Boltzmann transport, 3 runs (36 atoms, 20 bands): from 21 s to 27 s (both of those: 531 irreducible k-points) on 4 vCPUs (AMD EPYC), summing to 71 s.", "BoltzTraP2, band interpolation and search for valleys (36 atoms, 20 bands, 165 irreducible k-points): 2 s on 4 vCPUs (AMD EPYC).", "Together these used 18 vCPU-hours."]}}